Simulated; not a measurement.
{"material": "amorphous In₂Ti₂O₇ on Si", "family": "amorphous insulators on silicon, germanium and other cubic channels", "design": {"channel": "Si", "host": "Ti", "guest": "In", "share": 0.5, "nitrogen": 0}, "what": "one cell of amorphous In₂Ti₂O₇", "formula": "In20Ti20O70", "method": "Quenched from the melt with the learned potential PET-MAD, which also gave the vibrations, and relaxed with its cell in r²SCAN (our DFT code). The gap with vibrations is from one snapshot, so its difference from the gap at rest is noisy. A gap is at Γ. It passes over one filled level for every 20 anions, and up to as many empty ones that are spread over fewer than ten atoms. The optical permittivity is from r²SCAN in VASP.", "check_against_measurements": {"summary": "This method failed its check, against internal photoemission from one group on 12 channels and photoemission from seven groups on silicon. Between channels, a change in the insulator's conduction edge over the channel's valence edge was 0.68 eV off (root mean square), where 0.5 was allowed and predicting no change gives 0.70. A change of insulator was 0.69 eV off for electrons, against 0.64, and 0.87 for holes, against 0.92. Without silica, both were about twice as far off as predicting no change. Against internal photoemission, the conduction edges of insulators other than silica lay 0.5 eV too low on silicon, on average, and 0.5 eV too high on germanium. Barriers for holes were 0.7 eV too high on average, and Al₂O₃'s and HfO₂'s on silicon 0.9 to 2.3 eV too high. Nine of the alloy channels weren't compared, SiGe among them. The channel's gap, which the barrier for electrons subtracts, is unchecked, as are the density, the permittivity and the bonds.", "properties": {}}, "caveats": ["By our own rule, a cell is partly crystallised if its cations' strongest Bragg peak is over half a perfect crystal's. Glassy ones have 0.15 to 0.4 of it, and some lie between.", "The hybrid's gaps of these glasses can miss those of real films by about 2 eV either way. Silica's is 9.9 eV against a measured 8.9 (Afanas'ev and Stesmans, 2000)."], "quench_ps": 14.7, "partly_crystallised": false, "density_g_cm3": 5.169, "optical_permittivity_zz": 4.522, "gap_ev": {"r2scan": 3.009, "hse06": 4.017, "dielectric_dependent_pbe0": 4.49, "dielectric_dependent_pbe0_with_vibrations": 4.147}, "cations": {"In": {"anions_around": 5.75, "median_bond_angstrom": 2.179}, "Ti": {"anions_around": 5.4, "median_bond_angstrom": 1.915}}, "largest_force_left_ev_angstrom": 0.259, "structure_from_learned_potential": {"lattice_angstrom": [[11.232, 0.0, 0.0], [0.0, 11.232, 0.0], [0.0, 0.0, 11.232]], "sites_fractional": [["Ti", 0.6562, 0.6734, 0.1204], ["O", 0.7952, 0.9692, 0.1286], ["O", 0.075, 0.3025, 0.5835], ["Ti", 0.8973, 0.6846, 0.8683], ["In", 0.1161, 0.1516, 0.9008], ["Ti", 0.5718, 0.7656, 0.8628], ["O", 0.7334, 0.5921, 0.4975], ["In", 0.192, 0.5174, 0.2249], ["In", 0.5702, 0.64, 0.5766], ["O", 0.3246, 0.417, 0.3054], ["In", 0.3102, 0.4896, 0.4914], ["O", 0.448, 0.9471, 0.0796], ["O", 0.8877, 0.5198, 0.3131], ["In", 0.6861, 0.4068, 0.5274], ["In", 0.3209, 0.8761, 0.9412], ["In", 0.0732, 0.9237, 0.7025], ["O", 0.8424, 0.5202, 0.8191], ["O", 0.7316, 0.9829, 0.3562], ["In", 0.1764, 0.6719, 0.7103], ["O", 0.3236, 0.5656, 0.663], ["O", 0.9995, 0.7408, 0.761], ["O", 0.9993, 0.8882, 0.1511], ["O", 0.2613, 0.5329, 0.0476], ["Ti", 0.8534, 0.9013, 0.2664], ["O", 0.0901, 0.6682, 0.22], ["O", 0.6593, 0.5752, 0.2724], ["In", 0.0919, 0.726, 0.3993], ["O", 0.013, 0.9916, 0.8777], ["O", 0.7603, 0.5717, 0.0589], ["O", 0.2908, 0.189, 0.4393], ["O", 0.5047, 0.4961, 0.4756], ["O", 0.5116, 0.8368, 0.2933], ["O", 0.4873, 0.6107, 0.1359], ["O", 0.5855, 0.3843, 0.1322], ["Ti", 0.639, 0.1739, 0.3444], ["Ti", 0.6835, 0.4895, 0.844], ["O", 0.9674, 0.0119, 0.3206], ["O", 0.2158, 0.3088, 0.8975], ["O", 0.1579, 0.217, 0.2497], ["O", 0.1801, 0.7919, 0.0167], ["In", 0.9861, 0.4048, 0.4332], ["O", 0.2145, 0.864, 0.3298], ["O", 0.3834, 0.264, 0.1182], ["O", 0.9097, 0.7707, 0.3849], ["Ti", 0.1883, 0.1862, 0.5865], ["Ti", 0.6994, 0.1618, 0.6532], ["O", 0.693, 0.3391, 0.3475], ["O", 0.5404, 0.0719, 0.4507], ["Ti", 0.4387, 0.1914, 0.5272], ["O", 0.6651, 0.8077, 0.5102], ["In", 0.1025, 0.4476, 0.9609], ["O", 0.1323, 0.7807, 0.5672], ["O", 0.6265, 0.4907, 0.6958], ["In", 0.7692, 0.4283, 0.1877], ["O", 0.3229, 0.3211, 0.605], ["O", 0.4892, 0.9141, 0.8516], ["Ti", 0.0034, 0.2517, 0.1802], ["O", 0.8025, 0.2401, 0.7519], ["O", 0.0066, 0.6087, 0.9774], ["O", 0.7418, 0.7526, 0.7975], ["O", 0.9417, 0.2559, 0.3322], ["O", 0.4378, 0.4206, 0.9115], ["O", 0.2599, 0.0552, 0.9754], ["In", 0.3039, 0.4071, 0.7688], ["O", 0.8659, 0.4097, 0.5691], ["O", 0.1297, 0.523, 0.4214], ["O", 0.1169, 0.4964, 0.7721], ["O", 0.7635, 0.1713, 0.5029], ["O", 0.5871, 0.601, 0.9152], ["In", 0.9245, 0.0935, 0.476], ["Ti", 0.0491, 0.7442, 0.0769], ["Ti", 0.9289, 0.9764, 0.02], ["Ti", 0.3252, 0.2372, 0.2807], ["O", 0.6743, 0.3388, 0.9208], ["O", 0.7889, 0.0878, 0.9485], ["In", 0.5134, 0.4578, 0.2898], ["Ti", 0.5891, 0.9135, 0.4126], ["O", 0.6358, 0.8082, 0.0157], ["In", 0.7641, 0.8689, 0.6569], ["O", 0.9062, 0.8075, 0.9753], ["In", 0.1537, 0.0349, 0.312], ["O", 0.6529, 0.0149, 0.6861], ["O", 0.4838, 0.2608, 0.3583], ["O", 0.2474, 0.8521, 0.7612], ["In", 0.9581, 0.386, 0.7223], ["Ti", 0.3636, 0.8037, 0.362], ["O", 0.0672, 0.3987, 0.1408], ["In", 0.4128, 0.9137, 0.6787], ["O", 0.1094, 0.0728, 0.4944], ["O", 0.33, 0.0744, 0.2362], ["O", 0.0148, 0.1232, 0.0728], ["O", 0.4266, 0.8641, 0.4984], ["O", 0.1495, 0.1053, 0.7206], ["O", 0.5194, 0.7549, 0.7011], ["O", 0.8512, 0.2939, 0.0937], ["Ti", 0.7949, 0.6464, 0.3582], ["O", 0.5751, 0.2626, 0.6066], ["O", 0.7568, 0.7606, 0.2274], ["O", 0.3271, 0.6514, 0.3787], ["Ti", 0.4138, 0.5733, 0.9988], ["Ti", 0.816, 0.2424, 0.9304], ["In", 0.6296, 0.0009, 0.0489], ["O", 0.6207, 0.1283, 0.2007], ["O", 0.9115, 0.9668, 0.6176], ["O", 0.9765, 0.2988, 0.8886], ["Ti", 0.5124, 0.3079, 0.0125], ["O", 0.5193, 0.1486, 0.978], ["O", 0.4, 0.7072, 0.914], ["O", 0.3748, 0.0891, 0.6299], ["Ti", 0.38, 0.0914, 0.0754]]}, "structure_after_r2scan": {"lattice_angstrom": [[10.973, -0.097, -0.249], [-0.097, 11.052, -0.078], [-0.249, -0.078, 11.594]], "sites_fractional": [["Ti", 0.672, 0.6989, 0.1478], ["O", 0.7889, 0.9732, 0.1008], ["O", 0.0726, 0.3071, 0.5777], ["Ti", 0.914, 0.6762, 0.8768], ["In", 0.1201, 0.1469, 0.8871], ["Ti", 0.599, 0.7382, 0.8723], ["O", 0.6832, 0.6097, 0.5257], ["In", 0.1882, 0.5259, 0.2273], ["In", 0.5039, 0.6185, 0.5964], ["O", 0.3172, 0.4041, 0.2922], ["In", 0.297, 0.4261, 0.4886], ["O", 0.4574, 0.9445, 0.0827], ["O", 0.906, 0.6199, 0.4182], ["In", 0.6666, 0.4121, 0.5241], ["In", 0.3368, 0.8509, 0.9427], ["In", 0.0798, 0.9054, 0.7099], ["O", 0.844, 0.5149, 0.8214], ["O", 0.7279, 0.0352, 0.3218], ["In", 0.1881, 0.657, 0.7022], ["O", 0.3331, 0.5443, 0.6524], ["O", 0.0193, 0.7265, 0.7777], ["O", 0.0138, 0.918, 0.1539], ["O", 0.2855, 0.5301, 0.0591], ["Ti", 0.8615, 0.9537, 0.2441], ["O", 0.0706, 0.6707, 0.2286], ["O", 0.6688, 0.5836, 0.3002], ["In", 0.0651, 0.7331, 0.4057], ["O", 0.0133, 0.9846, 0.8694], ["O", 0.7822, 0.595, 0.1097], ["O", 0.2866, 0.2093, 0.439], ["O", 0.4832, 0.4762, 0.465], ["O", 0.4918, 0.8394, 0.3059], ["O", 0.5075, 0.6417, 0.1365], ["O", 0.5602, 0.4186, 0.1383], ["Ti", 0.6299, 0.1832, 0.3088], ["Ti", 0.6855, 0.4529, 0.8284], ["O", 0.9413, 0.0996, 0.2838], ["O", 0.2271, 0.3002, 0.8977], ["O", 0.1404, 0.2193, 0.2617], ["O", 0.2018, 0.7878, 0.0443], ["In", 0.9761, 0.4305, 0.447], ["O", 0.2093, 0.8597, 0.3527], ["O", 0.3771, 0.2499, 0.1167], ["O", 0.9415, 0.8786, 0.3744], ["Ti", 0.1776, 0.1783, 0.5775], ["Ti", 0.7022, 0.1625, 0.6583], ["O", 0.6941, 0.3321, 0.3533], ["O", 0.5432, 0.0451, 0.4393], ["Ti", 0.4394, 0.161, 0.5081], ["O", 0.7043, 0.8353, 0.489], ["In", 0.1234, 0.4454, 0.9586], ["O", 0.1201, 0.767, 0.5746], ["O", 0.5977, 0.4687, 0.6952], ["In", 0.7577, 0.4286, 0.1967], ["O", 0.3239, 0.2925, 0.6234], ["O", 0.5081, 0.8989, 0.8624], ["Ti", 0.9979, 0.2627, 0.1804], ["O", 0.7701, 0.28, 0.7646], ["O", 0.0241, 0.6062, 0.9884], ["O", 0.7637, 0.7558, 0.8191], ["O", 0.9243, 0.3691, 0.2861], ["O", 0.447, 0.4063, 0.9193], ["O", 0.2559, 0.0334, 0.9626], ["In", 0.3198, 0.3922, 0.7735], ["O", 0.8527, 0.4228, 0.5725], ["O", 0.1429, 0.5167, 0.4226], ["O", 0.1307, 0.489, 0.7742], ["O", 0.8058, 0.1582, 0.5476], ["O", 0.6193, 0.5764, 0.913], ["In", 0.9165, 0.0326, 0.4822], ["Ti", 0.0581, 0.7505, 0.0873], ["Ti", 0.9306, 0.9856, 0.0032], ["Ti", 0.3146, 0.2324, 0.2673], ["O", 0.6731, 0.3297, 0.9443], ["O", 0.7881, 0.0829, 0.9216], ["In", 0.4849, 0.5109, 0.2828], ["Ti", 0.6194, 0.9172, 0.3767], ["O", 0.6485, 0.7978, 0.0174], ["In", 0.7428, 0.8566, 0.6695], ["O", 0.9243, 0.8055, 0.9873], ["In", 0.1281, 0.0209, 0.2936], ["O", 0.64, 0.0141, 0.6882], ["O", 0.4732, 0.2274, 0.3436], ["O", 0.2648, 0.8344, 0.7642], ["In", 0.9558, 0.3847, 0.7183], ["Ti", 0.3558, 0.7878, 0.3761], ["O", 0.0856, 0.392, 0.1239], ["In", 0.4338, 0.9022, 0.6841], ["O", 0.1026, 0.0675, 0.4753], ["O", 0.2984, 0.0641, 0.2195], ["O", 0.0035, 0.1387, 0.0481], ["O", 0.4073, 0.7764, 0.5283], ["O", 0.1441, 0.0958, 0.7082], ["O", 0.5657, 0.7596, 0.7041], ["O", 0.8435, 0.2991, 0.0891], ["Ti", 0.7566, 0.6828, 0.4083], ["O", 0.5769, 0.245, 0.5811], ["O", 0.7341, 0.8057, 0.2696], ["O", 0.3364, 0.6375, 0.3188], ["Ti", 0.4382, 0.5565, 0.0099], ["Ti", 0.8261, 0.2429, 0.9367], ["In", 0.6216, 0.9981, 0.0008], ["O", 0.6169, 0.1825, 0.1582], ["O", 0.9084, 0.9321, 0.6322], ["O", 0.9793, 0.2946, 0.8755], ["Ti", 0.5217, 0.2934, 0.0275], ["O", 0.498, 0.1422, 0.9626], ["O", 0.418, 0.6781, 0.9061], ["O", 0.3701, 0.0521, 0.5984], ["Ti", 0.3675, 0.0786, 0.0721]]}, "run_times": ["r²SCAN and HSE06 on the channel's crystal in our DFT code (8 atoms): 26 s on 16 vCPUs (Intel Xeon).", "melt, quench and vibrations of the glass with PET-MAD, 6 runs (110 atoms): 2,303 to 4,123 s each on 4 vCPUs (AMD EPYC).", "r²SCAN relaxation of the glass in our DFT code, 6 runs (110 atoms): 194 to 642 s each on 16 vCPUs (AMD EPYC).", "levels of the glass in our DFT code, once with HSE06 and twice with dielectric-dependent PBE0, 6 runs (110 atoms): 297 to 494 s each on 16 vCPUs (AMD EPYC).", "melt and quench of the insulator on the channel with PET-MAD, 10 runs (225 atoms): 686 to 1,303 s each on 16 vCPUs (AMD EPYC, Intel Xeon).", "r²SCAN relaxation of the stack in our DFT code, 10 runs (225 atoms): 194 to 489 s each on 16 vCPUs (AMD EPYC, Intel Xeon)."]}